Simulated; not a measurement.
{"formula": "Cs5Np2F12", "space_group": "P-1", "property": "plasma frequency and Fermi velocity", "method": {"name": "r²SCAN+U (U = 1 eV on Np)", "program": "The DFT code and BoltzTraP2 26.3.1", "known_error": "In our tests on 28 metals, its plasma frequencies missed the measured ones by 13% in the median and were mostly too high, most of all in the magnets Fe and FeSn, at 1.7 and 2.6 times the measured."}, "notes": ["BoltzTraP2 interpolated the bands from 727 irreducible k-points. The sums over the Fermi surface are at 300 K, without spin–orbit coupling. The plasma frequency is Drude's, unscreened. All electrons are taken to have one mean free path λ, which isn't calculated. Correlations that make electrons heavier are left out.", "In reality an actinide's 5f bands are much changed by spin–orbit coupling and by correlation, which are left out, so these figures are only a rough guide wherever those bands reach the Fermi level.", "These figures depend on the U, and this method can leave a real Mott insulator metallic.", "These are the figures of the magnetic order that is given, and can change much with that order.", "The remaining notes are on the crystal's structure and ground state.", "The ground state's moments on neptunium are the spins alone, without the orbital moments that spin–orbit coupling brings. The real moments on neptunium, and their order, may be quite different, or they may vanish.", "An order of f orbitals can distort a crystal far more here than it really does.", "r²SCAN+U can choose the wrong magnetic order, or give one to a crystal that really has none."], "caution": "Some of these results are doubtful; see the notes after them.", "structure": {"cell": {"a": 7.892, "b": 8.186, "c": 8.192, "alpha": 119.64, "beta": 108.49, "gamma": 94.22}, "sites": [["Cs", "1a", 0, 0, 0], ["Cs", "2i", 0.0384, 0.6277, 0.3051], ["Cs", "2i", 0.446, 0.2419, 0.4846], ["Np", "2i", 0.4963, 0.7507, 0.0019], ["F", "2i", 0.2722, 0.7508, 0.1275], ["F", "2i", 0.2933, 0.6192, 0.6667], ["F", "2i", 0.2966, 0.3619, 0.1507], ["F", "2i", 0.3152, 0.0187, 0.6624], ["F", "2i", 0.3545, 0.4065, 0.8377], ["F", "2i", 0.3609, 0.0114, 0.0379]], "relaxed_in": "r²SCAN+U (U = 1 eV on Np)", "starting_structure": "a calculated one from the Alexandria database"}, "values": {"plasma_frequency_eV": 0.23, "rms_fermi_velocity_1e5_m_per_s": 0.3, "resistivity_times_mean_free_path_1e-16_ohm_m2": 298, "lowest_plasma_frequency_eV": 0.02, "highest_plasma_frequency_eV": 0.4, "resistivity_times_mean_free_path_along_best_axis_1e-16_ohm_m2": 101, "resistivity_times_mean_free_path_along_worst_axis_1e-16_ohm_m2": null, "spin_polarisation_of_current_percent": 100}, "ground_state": {"method": "r²SCAN+U", "program": "dft", "energy_above_hull_meV_per_atom": 22, "magnetic_order": "ferromagnetic", "kind_of_order_is_decided_in_this_method": false}, "notes_on_the_results": {"notes": ["The plasma frequency is 0.40 eV along b, 0.03 at 18° from [10−1] and 0.02 at 22° from the normal to the ab plane, with a root mean square of 0.23.", "The resistivity times λ is 101 × 10⁻¹⁶ Ω m² along b, 8100 at 19° from a and 14000 at 19° from the normal to the ab plane, with a harmonic mean of 298. A product of over 999 isn't given as a value, since it is only rough, and the k-mesh's noise can make it far too low.", "The mean plasma frequency is 0.23 eV for the majority spin and 0.00 eV for the minority spin, which add in squares. In these sums the two spins have 0.52 and 0.00 states per eV and atom. With one relaxation time, the current's spin polarisation is 100%, in favour of the majority spin.", "A plasma frequency under 0.2 eV may be mostly the k-mesh's noise.", "The remaining notes are on the crystal's structure and ground state.", "The crystal's relaxation moved far from the starting structure.", "The crystal's relaxation began in space group C2/m with 19 atoms in the primitive cell, and didn't keep that symmetry.", "The magnetic order is undecided, since the lowest states are too close to rank with confidence.", "The crystal comes out as a metal with its U, which suits insulators: a U favours moments, and an order of charges or orbitals that would open a gap can be missed."]}, "run_times": {"this_property": ["r²SCAN+U single point with band energies, 5 runs (19 atoms, 216 k-points, spin-polarised): from 2.1 min (bands at 290 k-points) to 14 min (bands at 320 k-points) on 16 vCPUs, summing to 40 min.", "BoltzTraP2, band interpolation and Boltzmann transport, 3 runs (19 atoms, 2 bands): from 2 s (106 irreducible k-points) to 2 s (727 irreducible k-points) on 4 vCPUs (AMD EPYC), summing to 6 s.", "Together these used 11 vCPU-hours."]}}